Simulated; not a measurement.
{"formula": "Ac3Ga5SnO14", "space_group": "P321", "property": "refractive index and optical absorption", "method": {"name": "r²SCAN by independent particles, moved to HSE06's gap, without excitons, local fields, phonons or spin–orbit coupling", "program": "dft", "known_error": "In our tests on 54 crystals with direct gaps over 1.2 eV, it missed the refractive index measured below the gap by 3% on average, while Abbe numbers were about a quarter too high, and absorption near the edge was often only half the measured."}, "notes": ["The remaining notes are on the crystal's structure and ground state.", "The gap in r²SCAN is typically 20 to 30% too narrow, by our tests."], "caution": "Some of these results are doubtful; see the notes after them.", "values": {"refractive_index_at_long_wavelengths": 1.86, "electronic_permittivity": 3.48, "refractive_index_at_589_nm": 1.89, "refractive_index_at_589_nm_by_polarisation": {"across c": 1.89, "along c": 1.9}, "birefringence_at_long_wavelengths": 0.015, "birefringence_at_589_nm": 0.015, "abbe_number": 46, "onset_of_direct_absorption_at_1_per_μm_eV": 4.98, "onset_above_band_gap_eV": 0.12, "onset_of_direct_absorption_at_10_per_μm_eV": 5.73, "direct_absorption_at_589_nm_per_μm": 0, "efficiency_of_an_ideal_solar_cell_0.5_μm_thick_by_direct_absorption_percent": 0.0}, "structure": {"cell": {"a": 8.441, "c": 5.209}, "sites": [["Ga", "2d", "1/3", "2/3", 0.0259], ["Ga", "3e", 0.244, 0, 0], ["Ac", "3f", 0.5716, 0, 0.5], ["Sn", "1b", 0, 0, 0.5], ["O", "2d", "1/3", "2/3", 0.6791], ["O", "6g", 0.0892, 0.8646, 0.7381], ["O", "6g", 0.1542, 0.4571, 0.1842]], "relaxed_in": "r²SCAN", "starting_structure": "a guess, made by putting other elements into another crystal's structure, and relaxing or resizing it with learned potentials"}, "ground_state": {"method": "r²SCAN", "program": "dft", "energy_above_hull_meV_per_atom": 0, "magnetic_order": "none"}, "notes_on_the_results": {"notes": ["Every transition is moved up by 1.02 eV, which makes the least direct gap 4.97 eV, as in HSE06. The band gap in HSE06 is 4.85 eV, and without phonons nothing is absorbed between the two.", "The transition across r²SCAN's least direct gap, at Γ, is allowed: its Kane energy 2|p|²/m is 5.73 eV, as a mean over polarisations (7.3 across c and 2.6 along c). That is summed over the 3 transitions within about 0.03 eV of the lowest.", "The polarisations' onsets lie close together: their spread, from where one reaches 1 per μm to where all do, is 0.04 eV.", "Up to 12 eV, the mean ε₂, smoothed by 0.1 eV, has a peak of 4.5 at 10.6 eV.", "Spin–orbit coupling, which is left out, narrows the least direct gap by 0.07 eV, and may move the onsets by as much.", "The onsets share the error of HSE06's gap. In our tests on crystals other than halides to which it gave 4 to 6 eV, HSE06 missed 14 measured band gaps by 0.4 eV on average, nearly always too narrow, and 28 edges of absorption by as much, either way."]}, "run_times": {"this_property": ["HSE06 single point with band energies (23 atoms, 36 k-points, bands at 3 k-points): 61 s on 32 vCPUs (Intel Xeon).", "r²SCAN single point with independent-particle optics, 2 runs (23 atoms, 72 k-points): 92 s (1 k-point for the optics, 76 empty bands) and 35 min (105 empty bands, k·p interpolation between the k-points) on 4 vCPUs (Intel Xeon).", "Together these used 3.0 vCPU-hours."]}}